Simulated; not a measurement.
{"formula": "InGeIrO6", "space_group": "P-31c", "property": "infrared spectrum", "method": {"name": "PBEsol+U (U = 2.5 eV on Ir), from the harmonic vibrations at Γ and the Born charges", "program": "dft", "known_error": "In our tests of r²SCAN on 200 measured infrared and Raman lines of 41 crystals, half of the frequencies were within 1.6% and nine in ten within 7%, soft ones worst, but no intensity was compared with a measurement; none of those tests was on a magnet or was in PBEsol+U."}, "notes": ["By symmetry, the optical modes are 3A1g + 8Eg, seen in Raman spectra alone; 5A2u + 9Eu, seen in infrared spectra alone; and 4A1u + 5A2g, seen in neither.", "Only a few kinds of bond are examined in naming a mode's motion, so it may also stretch others.", "The lines are at their harmonic, transverse frequencies. Stability away from Γ wasn't calculated. Intensities are areas, averaged over directions and for a mole of the formula as it's written. A relative one has the largest as 100, and is null where symmetry forbids the line. Brackets give the direction of the field that is absorbed. Only the main shares of the kinetic energy are given.", "The remaining notes are on the crystal's structure and ground state.", "With spin–orbit coupling a gap in r²SCAN is usually too narrow, so it needn't be nearer the real one than the gap without.", "The magnetic orders were compared without spin–orbit coupling, which is strong on Ir, and can change which is lowest.", "r²SCAN can choose the wrong magnetic order, or give one to a crystal that really has none."], "caution": "Some of these results are doubtful; see the notes after them.", "values": {"infrared_active_lines": 14, "strongest_line_cm-1": null}, "structure": {"cell": {"a": 5.054, "c": 9.058}, "sites": [["In", "2b", 0, 0, 0], ["Ge", "2c", "1/3", "2/3", 0.25], ["Ir", "2d", "2/3", "1/3", 0.25], ["O", "12i", 0.0095, 0.3615, 0.1367]], "relaxed_in": "r²SCAN", "starting_structure": "a calculated one from the Alexandria database"}, "ground_state": {"method": "r²SCAN", "program": "dft", "energy_above_hull_meV_per_atom": 37, "magnetic_order": "antiferromagnetic"}, "notes_on_the_results": {"notes": ["In r²SCAN the gap is under 0.3 eV, so the crystal was relaxed again in PBEsol+U, with a U of 2.5 eV on Ir. These results are for that crystal, and the structure that is given is the one from which it began. The new cell is the same size, and its gap on the k-mesh is 0.24 eV. In PBEsol+U the least direct gap is only 0.23 eV, under our limit of 0.3 eV, below which the response to a field may not be converged. So the spectrum's numbers are only as calculated, and none but the number of lines counts as a value.", "The Born charges, as means over directions and each element's atoms, are 1.05 for In, 6.23 for Ge, −12.50 for Ir and 0.87 for O. A line's dipole needn't follow from the mean Born charges, since their principal values run from −0.86 to 4.89 for In, from 1.56 to 8.57 for Ge, from −20.42 to 3.32 for Ir and from −5.05 to 9.50 for O.", "Spin–orbit coupling closes the gap in r²SCAN, so these values, which leave it out, may be far off.", "The remaining notes are on the crystal's structure and ground state.", "Without a U, the gap in r²SCAN of a compound with moments on an open d shell can be several times too narrow.", "By the formula's charges, its Ir has four 5d electrons, and in an octahedron spin–orbit coupling usually leaves such an ion with no moment (J = 0). So the real crystal may well have no moments on Ir, and no order of them. In our tests K₂OsBr₆ and Ba₂YIrO₆ kept their moments even with the coupling, though both are really non-magnetic (Warzanowski et al., doi:10.1103/PhysRevB.108.125120, 2023; and Hammerath et al., arXiv:1707.06027, 2017)."]}, "run_times": {"this_property": ["PBEsol+U single point, 11 runs (18 atoms, spin-polarised): from 5 s (32 k-points, light settings) to 27 s (48 k-points) on 4 vCPUs (Intel Xeon), summing to 2.5 min.", "PBEsol+U search for the lowest filling of the orbitals, 2 runs (18 atoms, 18 k-points, spin-polarised, light settings): 7 to 14 s each on 4 vCPUs (Intel Xeon).", "PBEsol+U relaxation (18 atoms, 144 k-points, spin-polarised, 6 steps): 27 s on 16 vCPUs (Intel Xeon).", "PBEsol+U single point with band energies, 4 runs (18 atoms, 256 k-points, spin-polarised): from 17 s (bands at 30 k-points) to 19 s (bands at 46 k-points) on 16 vCPUs (Intel Xeon), summing to 71 s.", "PBEsol+U DFPT Γ-point phonons, permittivity and Born charges with their ground state (18 atoms, 256 k-points, 676-point k-mesh for the density and further k-points of its own for the field's response, spin-polarised): 3.7 min on 32 vCPUs (AMD EPYC).", "Together these used 2.6 vCPU-hours."]}}